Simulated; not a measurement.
{"subject": "Diffusion of one Ge adatom on Rh(111)", "series": ["Adatoms on Rh(111), in which the adatom changes", "Ge adatoms on metals' close-packed faces, in which the substrate's metal changes"], "substrate": "The cell has Rh₆₄ and one adatom, in 10.69 × 10.69 Å at 60°, and is 22.1 Å high. It was cut from the fcc crystal (a = 3.780 Å in PBEsol), with close-packed rows along x, and its lowest 32 atoms are held. The clean slab was relaxed in each semilocal method, also from one random shake, which found nothing lower by over 0.02 eV. No other reconstruction was tried, whatever the real face does.", "method": {"PBEsol": "Plane-wave PAW in the DFT code, with a cutoff of 420 eV (the middle of a smooth one), 3 × 3 k-points centred on Γ, Gaussian smearing of 0.15 eV extrapolated to zero, and a dipole correction. Sites and saddles were run without spin, unless a test of each found a lower magnetic state. Each site and saddle is converged to 0.03 eV/Å on DFT's own forces, and each saddle's DFT curvature along its path is negative or nearly zero, unless a doubt says otherwise. Forces had an SCF tolerance of 1e-6 eV an atom, which is looser than the default. Each energy had the default, and the program's search for lower electronic states. In a magnetic slab that search keeps the order of the slab's moments.", "r²SCAN+rVV10": "Converged in the same way at its own lattice constant (+0.2%), with a cutoff of 450 eV. Its points began at PBEsol's, and it had no search of its own for other sites or paths.", "RPBE": "Converged in the same way at its own lattice constant (+1.9%), with a cutoff of 420 eV. Its points began at PBEsol's, and it had no search of its own for other sites or paths.", "search": "The learned potential PET-MAD-S v1.6.0, corrected to this case's 9 PBEsol points, proposed the structures. From 6 unlike places it found 2 sites and traced 2 paths between sites, and 4 exchanges with one surface atom, of which DFT followed the lowest if it came within about 0.6 eV of the hops. Every energy here is DFT's, but which sites a saddle joins, and the stability of each point in other directions, rest on that corrected potential. An exchange that DFT didn't follow can still end far below the adatom's lowest site.", "left_out": "The energies have no zero-point or thermal part, and no spin–orbit coupling. The cell is neutral, and the surface has no defects but those named."}, "known_errors": ["Against 87 measured barriers on flat faces, mostly of metals, r²SCAN+rVV10's median error is 26% (0.08 eV), more often too high than too low, which misses our mark of 20%. Between cases that share an adatom or a substrate and differ by over 0.1 eV, it has the right order in 169 of 186 pairs, with a mean error of 47% of the mean difference. The measurements have errors too, and those of different laboratories sometimes differ severalfold. On the 67 that all three have, the median errors are 25% in r²SCAN+rVV10, 26% in PBEsol and 19% in RPBE.", "Against 26 measured adsorption energies of metal atoms, nearly all on metals, r²SCAN+rVV10's median error is 26% (0.53 eV; always guessing the measured median gives 15%), and it binds too strongly in 21. That misses our mark of 10%.", "A harder search from other starts, begun on another potential, was made for 24 random cases of this sort. It changed none of 31 barriers by over 0.03 eV, and 2 more had a value in only one of the searches. Rearranged structures are only met by chance, and it met one over 0.1 eV below the usual search's lowest in 1 of those cases. In one its lowest site was 1.6 eV (20%) higher.", "In 15 random cases on flat metals, two more layers with a finer k-mesh and more vacuum changed barriers by a mean of 0.01 eV (2% of their mean size) and at most 0.03 eV, and adsorption energies by a mean of 0.04 eV (1% or less of their mean size) and at most 0.14 eV. In 1 case the larger cell gave no barrier. In one more the two cells' lowest sites were unlike structures, 2.8 eV apart.", "In 11 random cases on flat metals, a wider cell changed barriers by a mean of 0.01 eV (3% of their mean size) and at most 0.07 eV, and adsorption energies by a mean of 0.04 eV (1% of their mean size) and at most 0.11 eV. In one more the two cells' lowest sites were unlike structures, 1.1 eV apart."], "meanings": "An adsorption energy is from the clean slab and the free atom, and is negative where the atom binds. A barrier for hopping is the highest saddle on the lowest route that was found from the adatom's lowest site to a copy of it, less that site's energy. A structure counts as rearranged, and not as a site, if an atom of the slab has left its place, or if the adatom lies over 2 Å below where it would touch the slab from above (by covalent radii).", "doubts": ["Some of these results are doubtful; see the notes after them."], "energies_eV": {"barrier for hopping, in the easiest direction": {"PBEsol": 0.212, "r²SCAN+rVV10": 0.23, "RPBE": 0.191}, "adsorption energy": {"PBEsol": -5.519, "r²SCAN+rVV10": -5.392, "RPBE": -4.568}}, "agreement_between_methods": ["The barrier for hopping spans 0.039 eV among these 3 methods, or 18% of their mean size.", "The adsorption energy spans 0.951 eV among these 3 methods, or 18% of their mean size.", "They agree on the sign of each energy that more than one of them gives."], "rates_per_second": {"about": "At 25, 100, 250 and 400 °C, for crossing one copy of that saddle from the site that its barrier counts from, by transition-state theory with no tunnelling or recrossing. Every method takes PBEsol's prefactors, which treat the adatom alone, on a held slab, as a quantum harmonic oscillator. The prefactors haven't been checked against measurements, and an error of 0.1 eV in a barrier changes a rate 49-fold at 25 °C and 5.6-fold at 400 °C.", "hopping, in the easiest direction": {"prefactor": "2.6e12, 2.6e12, 2.6e12, 2.6e12 (from vibrations of 3.4, 3.4 and 6.2 THz at the site, and 4.2 and 6.5 THz across the saddle)", "PBEsol": "6.8e8, 3.6e9, 2.4e10, 6.7e10", "r²SCAN+rVV10": "3.4e8, 2.0e9, 1.6e10, 4.9e10", "RPBE": "1.5e9, 6.9e9, 3.8e10, 9.7e10", "fastest_over_slowest": "4.6, 3.4, 2.4, 2"}}, "routes_in_PBEsol": {"barrier for hopping, in the easiest direction": "Routes of this height span the whole plane. On the corrected potential one of them has 2 moves, of 1.5 and 1.5 Å, and advances by (2.7, 0.0) Å."}, "sites_and_saddles_in_PBEsol": {"lowest site": {"place": "an hcp hollow (above an atom of the second layer)", "nearest_neighbours_A": "3 Rh at 2.41", "height_over_the_clean_slab's_outermost_atom_A": 1.83, "most_displaced_atom_of_the_slab": "Rh, by 0.09 Å", "adatom's_Bader_charge_e": 0.42, "adatom's_Hirshfeld_moment_muB": 0.0, "change_in_the_work_function_eV": -0.17, "atoms_around_the_adatom_A": "Ge 0.00 0.00 0.00; Rh 1.40 0.81 -1.78; Rh 0.00 -1.62 -1.78; Rh -1.40 0.81 -1.78; Rh 2.69 -1.55 -1.83; Rh 0.00 3.10 -1.83; Rh -2.69 -1.55 -1.83; Rh 0.00 0.00 -3.97"}, "saddle of the hop": {"energy_over_the_lowest_site_eV": 0.212, "place": "a bridge", "nearest_neighbours_A": "2 Rh at 2.35", "height_over_the_clean_slab's_outermost_atom_A": 1.91, "most_displaced_atom_of_the_slab": "Rh, by 0.08 Å", "adatom's_Bader_charge_e": 0.42, "adatom's_Hirshfeld_moment_muB": 0.0, "change_in_the_work_function_eV": -0.18, "adatom's_rough_share_of_the_motion_along_the_path": 0.94, "atoms_around_the_adatom_A": "Ge 0.00 0.00 0.00; Rh 0.69 1.23 -1.88; Rh -0.72 -1.21 -1.88; Rh 1.96 -1.13 -1.85; Rh -2.04 1.18 -1.86; Rh 0.64 -3.48 -1.91; Rh 3.33 1.18 -1.91; Rh -0.70 3.50 -1.91; Rh -3.39 -1.14 -1.91; Rh -0.70 0.40 -4.05"}, "other site 1": {"energy_over_the_lowest_site_eV": 0.05, "place": "an fcc hollow (above no atom of the second layer)", "nearest_neighbours_A": "3 Rh at 2.42", "height_over_the_clean_slab's_outermost_atom_A": 1.9, "most_displaced_atom_of_the_slab": "Rh, by 0.07 Å", "adatom's_Bader_charge_e": 0.42, "adatom's_Hirshfeld_moment_muB": 0.0, "change_in_the_work_function_eV": -0.16, "atoms_around_the_adatom_A": "Ge 0.00 0.00 0.00; Rh -1.36 -0.79 -1.84; Rh 0.00 1.57 -1.84; Rh 1.36 -0.78 -1.84; Rh 0.00 -3.11 -1.89; Rh -2.69 1.56 -1.89; Rh 2.69 1.56 -1.89"}}, "clean_surface": {"work_function_eV": {"PBEsol": 5.29, "r²SCAN+rVV10": 5.21, "RPBE": 4.95}, "top_layer's_d_band_centre_from_the_Fermi_level_eV": {"PBEsol": {"Rh": -1.87}}, "largest_Hirshfeld_moment_of_an_atom_muB": {"PBEsol": 0.0, "r²SCAN+rVV10": 0.5, "RPBE": 0.0}}, "free_atom": {"moment_muB": {"PBEsol": 2.0, "r²SCAN+rVV10": 2.0, "RPBE": 2.0}}, "notes_on_the_results": {"doubts": ["The clean slab is magnetic in r²SCAN+rVV10 (up to 0.50 μB on an atom), but not in PBEsol and RPBE. That magnetism may be an error of the functional, which its values then carry."]}, "run_times": ["r²SCAN+rVV10 relaxation of a bulk metal in the DFT code (1 atoms): 9 s on 8 vCPUs (AMD EPYC).", "r²SCAN+rVV10 relaxation of a clean slab (64 atoms): 1,197 s on 16 vCPUs (AMD EPYC).", "PBEsol relaxation of a bulk metal in the DFT code (1 atoms): 8 s on 8 vCPUs (AMD EPYC).", "PBEsol relaxation of a clean slab, 2 runs (64 atoms): 31 to 162 s each on 16 vCPUs (AMD EPYC).", "search for sites and paths on the learned potential PET-MAD-S v1.6.0 (65 atoms): 144 s on 8 vCPUs (Intel Xeon).", "PBEsol single points that steer the search in the DFT code (65 atoms): 15 s on one H100.", "search for sites and paths on the learned potential PET-MAD-S v1.6.0, corrected to the DFT points so far, 2 runs (65 atoms): 135 to 198 s each on 8 vCPUs (AMD EPYC, Intel Xeon).", "PBEsol points that settle a minimum, and its search for lower states, in the DFT code, 2 runs (65 atoms): 28 to 44 s each on one H100.", "PBEsol points that settle a saddle, and its search for lower states, in the DFT code (65 atoms): 55 s on one H100.", "PBEsol single point of a clean slab, with the search for lower states, in the DFT code (64 atoms): 168 s on 16 vCPUs (AMD EPYC).", "PBEsol states of a free atom in the DFT code (1 atoms): 44 s on 8 vCPUs (Intel Xeon).", "PBEsol single points for the adatom's vibrations in the DFT code, 2 runs (65 atoms): 24 to 27 s each on one H100.", "r²SCAN+rVV10 single point of a clean slab, with the search for lower states, in the DFT code (64 atoms): 282 s on 16 vCPUs (AMD EPYC).", "r²SCAN+rVV10 states of a free atom in the DFT code (1 atoms): 199 s on 8 vCPUs (Intel Xeon).", "r²SCAN+rVV10 points that settle a minimum, and its search for lower states, in the DFT code, 2 runs (65 atoms): 40 to 42 s each on one H100.", "r²SCAN+rVV10 points that settle a saddle, and its search for lower states, in the DFT code (65 atoms): 42 s on one H100.", "RPBE relaxation of a bulk metal in the DFT code (1 atoms): 8 s on 8 vCPUs (AMD EPYC).", "RPBE relaxation of a clean slab, 2 runs (64 atoms): 42 to 255 s each on 16 vCPUs (AMD EPYC).", "RPBE single point of a clean slab, with the search for lower states, in the DFT code (64 atoms): 211 s on 16 vCPUs (AMD EPYC).", "RPBE states of a free atom in the DFT code (1 atoms): 73 s on 8 vCPUs (AMD EPYC 9755).", "RPBE points that settle a minimum, and its search for lower states, in the DFT code, 2 runs (65 atoms): 30 to 33 s each on one H100.", "RPBE points that settle a saddle, and its search for lower states, in the DFT code (65 atoms): 31 s on one H100."]}